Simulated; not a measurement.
{"material": "amorphous In₅₇Ga₄₃ oxide", "family": "amorphous oxide semiconductors", "design": {"base": "In", "second": "Ga", "second_percent": 43, "third": null, "third_percent": 0, "fourth": null, "fourth_percent": 0}, "nominal_atomic_percent": {"Ga": 17.2, "In": 22.8, "O": 60.0}, "method": "One cell of this glass, which learned potentials quenched from the melt and DFT then relaxed. One cell's values scatter about the glass's. Springs kept the hot anions from pairing. So fast a quench leaves more disorder than a real glass has, and the composition may really crystallise or unmix. VASP then calculated the cells in r²SCAN+rVV10 at one k-point, without spin. A cell counts as relaxed if no force is over 0.15 eV/Å. A learned potential proposes how the ions follow a strain or a field, and directions in which it slides are pinned. That can leave one cell's modulus a fifth too high. The moduli are Voigt's averages, an upper bound. Neighbours are counted within 1.32 times the cation's usual distance to its three nearest anions, and their means are over the cations. The mean bond length averages each kind of bond's median. The formation energy is from the elements' crystals and molecules, whose runs had their own cutoff and k-meshes, with no correction. The electrons' responses are plain r²SCAN's. ε∞ is from our DFT code, by perturbation theory on a 3×3×3 mesh, with the cells as VASP had relaxed them. The ions' part of κ is VASP's, with Born charges from a finite field at one k-point. The spectrum is VASP's, of independent electrons on a 3×3×3 mesh, with the empty bands raised by HSE06's shift. Tauc's line is fitted where α is 30,000 to 200,000 per cm, and no gap is given where it ends well below the cells' lowest transitions. The index is at 633 nm, from our DFT code's ε∞, with that spectrum's dispersion.", "check_against_measurements": {"summary": "Against measurements on dense films and bulk glasses of oxides and oxynitrides, this method's mean error, and its root-mean-square error in a change, were: density 1% low and 5% (45 cases); Young's modulus 18% low and 21% (29 cases); index 1% high and 3% (34 cases); dielectric constant κ 3% low and 37% (76 cases); Tauc gap 13% low and 23% (31 cases, and 1 with no value). Over amorphous materials of all sorts, they were 1% high and 2% for 50 bond lengths, and 1% high and 13% for 53 coordination numbers. No formation energy or thermal conductivity was compared. Those cases had ε∞ from VASP's finite field at one k-point, so the index and κ with our DFT code's ε∞ haven't been compared with measurements.", "properties": {"density": {"bar": "met", "least_change_taken_as_resolved": "12%"}, "Young's modulus": {"bar": "missed, with an error in a change of 21% (23% among films), against a bar of 11% and 64% for predicting no change", "least_change_taken_as_resolved": "26%"}, "refractive index": {"bar": "missed, with an error in a change of 4.1% among films, against a bar of 3.5% and 19% for predicting no change", "least_change_taken_as_resolved": "7%"}, "dielectric constant κ": {"bar": "missed, with an error in a change of 37% (45% among films), against a bar of 15% and 90% for predicting no change", "least_change_taken_as_resolved": "57%"}, "mean bond length": {"bar": "missed, with an error in a change of 2.7% among films, against a bar of 2% and 22% for predicting no change", "least_change_taken_as_resolved": "4%"}, "mean coordination number": {"bar": "missed, with an error in a change of 13% (15% among films), against a bar of 10% and 69% for predicting no change", "least_change_taken_as_resolved": "17%"}}}, "atoms_in_the_cell": {"Ga": 17, "In": 23, "O": 60}, "density_g_per_cm3": 6.268, "youngs_modulus_gpa": 113.973, "mean_coordination": 5.25, "mean_bond_length_angstrom": 2.058, "formation_energy_ev_per_atom": -1.882, "static_dielectric_constant": 13.522, "refractive_index": 2.083, "bulk_modulus_gpa": 107.188, "shear_modulus_gpa": 43.081, "electronic_dielectric_constant": 4.131, "hse06_gap_between_levels_at_gamma_ev": 2.47, "failures": [], "structure_from_the_learned_potential": {"cubic_cell_side_angstrom": 10.865, "positions_angstrom": {"Ga": [[3.971, 8.971, 0.098], [4.582, 1.023, 10.06], [2.769, 0.32, 1.875], [3.522, 8.085, 6.027], [0.661, 0.049, 5.441], [5.752, 1.115, 2.017], [3.573, 0.435, 7.206], [0.803, 7.746, 0.185], [8.611, 5.133, 5.422], [0.353, 4.171, 6.232], [6.344, 3.402, 4.077], [3.781, 6.106, 0.197], [1.853, 8.425, 3.303], [9.046, 6.138, 0.371], [5.095, 9.085, 2.999], [8.412, 3.089, 1.558], [7.8, 0.651, 10.317]], "In": [[0.692, 4.248, 10.679], [6.686, 6.199, 2.509], [8.857, 3.35, 8.69], [6.123, 2.045, 7.091], [0.061, 0.289, 10.848], [0.04, 7.602, 5.636], [2.221, 6.077, 7.911], [1.053, 1.877, 8.314], [9.621, 6.727, 8.526], [10.842, 1.99, 3.056], [0.299, 5.127, 2.919], [6.136, 5.841, 8.04], [3.773, 3.704, 9.167], [7.512, 8.27, 5.212], [9.37, 9.016, 1.988], [8.929, 10.62, 7.503], [3.107, 5.574, 4.578], [0.884, 9.204, 8.349], [3.068, 2.581, 4.649], [3.957, 3.679, 1.797], [7.981, 0.479, 4.414], [5.973, 9.41, 7.827], [6.981, 8.343, 10.576]], "O": [[0.114, 6.007, 1.016], [5.249, 0.511, 8.36], [8.356, 2.406, 10.687], [0.127, 5.877, 6.947], [8.671, 9.461, 3.84], [5.398, 8.579, 1.236], [3.253, 9.668, 2.773], [9.908, 8.55, 7.36], [4.224, 5.844, 9.272], [2.808, 7.604, 0.554], [6.074, 7.749, 3.82], [5.07, 8.582, 9.532], [7.978, 7.513, 1.443], [3.841, 6.296, 6.508], [1.255, 9.512, 10.338], [4.243, 9.627, 6.611], [7.541, 6.573, 9.542], [3.918, 1.642, 2.52], [7.203, 4.999, 4.23], [0.535, 8.533, 1.943], [0.988, 7.069, 9.257], [4.276, 1.625, 6.006], [1.857, 8.039, 6.874], [10.432, 3.519, 1.741], [8.817, 1.759, 2.915], [6.128, 0.52, 0.298], [10.452, 2.922, 7.319], [1.157, 6.641, 4.037], [2.147, 4.094, 5.876], [3.094, 1.597, 8.704], [7.865, 1.554, 8.261], [4.935, 5.562, 1.551], [9.031, 10.629, 0.677], [10.546, 0.158, 8.723], [8.179, 4.933, 7.231], [7.275, 10.17, 6.234], [9.04, 6.883, 5.007], [3.512, 10.754, 0.209], [7.632, 9.904, 9.245], [7.065, 2.224, 5.255], [1.334, 1.469, 4.484], [8.107, 4.936, 1.464], [2.203, 4.087, 3.13], [0.854, 9.297, 4.632], [6.069, 10.7, 3.276], [0.465, 2.239, 10.256], [1.694, 0.116, 7.009], [10.137, 4.247, 4.684], [6.474, 2.798, 2.305], [9.72, 7.791, 10.492], [3.441, 7.69, 4.202], [1.009, 0.663, 1.824], [4.572, 2.708, 10.797], [9.714, 4.933, 9.766], [5.532, 3.819, 7.977], [2.687, 4.61, 0.368], [6.516, 7.568, 6.955], [4.586, 3.984, 4.069], [9.78, 0.479, 5.699], [1.79, 4.153, 8.689]]}}, "structure_relaxed_by_dft": {"cubic_cell_side_angstrom": 10.823, "positions_angstrom": {"Ga": [[3.864, 8.966, 0.123], [4.58, 1.023, 10.024], [2.702, 0.373, 1.889], [3.535, 8.063, 5.968], [0.66, 0.05, 5.425], [5.717, 1.073, 2.025], [3.572, 0.436, 7.174], [0.774, 7.698, 0.172], [8.622, 5.09, 5.39], [0.383, 4.124, 6.228], [6.337, 3.385, 4.058], [3.763, 6.104, 0.19], [1.837, 8.401, 3.236], [8.968, 6.119, 0.335], [5.015, 8.996, 3.037], [8.363, 3.074, 1.545], [7.775, 0.644, 10.255]], "In": [[0.679, 4.221, 10.637], [6.671, 6.181, 2.51], [8.778, 3.348, 8.645], [6.101, 2.032, 7.063], [0.076, 0.271, 0.023], [0.059, 7.58, 5.587], [2.229, 6.046, 7.844], [1.048, 1.854, 8.308], [9.573, 6.689, 8.458], [10.739, 2.018, 3.134], [0.313, 5.113, 2.894], [6.1, 5.82, 8.017], [3.748, 3.691, 9.142], [7.525, 8.223, 5.214], [9.305, 9.009, 2.004], [8.897, 10.569, 7.48], [3.141, 5.566, 4.522], [0.899, 9.158, 8.317], [3.076, 2.583, 4.615], [3.977, 3.667, 1.77], [7.915, 0.463, 4.413], [5.948, 9.364, 7.802], [6.889, 8.325, 10.561]], "O": [[0.1, 5.978, 0.998], [5.241, 0.501, 8.326], [8.344, 2.4, 10.629], [0.116, 5.851, 6.894], [8.664, 9.425, 3.868], [5.319, 8.535, 1.248], [3.204, 9.661, 2.742], [9.872, 8.523, 7.296], [4.182, 5.845, 9.207], [2.749, 7.559, 0.629], [6.087, 7.703, 3.834], [4.97, 8.581, 9.496], [7.939, 7.512, 1.434], [3.877, 6.278, 6.448], [1.306, 9.472, 10.303], [4.255, 9.605, 6.542], [7.467, 6.531, 9.554], [3.891, 1.653, 2.541], [7.205, 4.975, 4.213], [0.486, 8.499, 1.918], [1.007, 7.044, 9.193], [4.278, 1.624, 5.966], [1.872, 8.003, 6.817], [10.369, 3.498, 1.747], [8.735, 1.73, 2.903], [6.112, 0.481, 0.304], [10.397, 2.892, 7.313], [1.195, 6.624, 4.001], [2.179, 4.108, 5.856], [3.1, 1.611, 8.661], [7.829, 1.53, 8.239], [4.926, 5.555, 1.538], [8.987, 10.581, 0.662], [10.502, 0.152, 8.72], [8.165, 4.945, 7.208], [7.237, 10.142, 6.215], [9.048, 6.832, 4.92], [3.468, 10.771, 0.232], [7.596, 9.835, 9.204], [7.07, 2.232, 5.255], [1.318, 1.518, 4.529], [8.054, 4.919, 1.455], [2.21, 4.083, 3.098], [0.861, 9.273, 4.59], [6.017, 10.627, 3.303], [0.62, 2.192, 10.292], [1.694, 0.093, 7.001], [10.138, 4.17, 4.652], [6.422, 2.782, 2.279], [9.68, 7.754, 10.39], [3.486, 7.691, 4.124], [0.923, 0.639, 1.913], [4.615, 2.716, 10.752], [9.672, 4.905, 9.714], [5.531, 3.801, 7.964], [2.687, 4.58, 0.34], [6.538, 7.534, 6.952], [4.59, 3.992, 4.045], [9.738, 0.502, 5.68], [1.76, 4.133, 8.63]]}}, "run_times": ["r²SCAN response to a field in our DFT code, 4 runs (100 atoms): 27 to 31 s each on one H100."]}